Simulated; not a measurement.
{"series": "Al0.75Sc0.25N with 4 X on cation sites and 4 Ti on cation sites, in a cell of 48 formula units, stress-free", "what_changes": "the element X", "about": "These values are gathered from the members' own records, and the series may have further members that aren't given here. A pair of members is compared in the methods that have both. The methods disagree on it if two put it in opposite orders, each by more than any stated margin, and it's otherwise too close to tell if one is within that margin. Signs are counted likewise. A percentage is null where the mean size is within the margin. Agreement between methods doesn't show that they're right.", "quantities": [{"quantity": "the rock salt phase's energy over the wurtzite phase's, in meV per formula unit", "methods_and_checks": ["DFT, from structures that the learned potential PET-MAD proposed. Each semilocal functional has its own relaxations, and any other method is a single point on those of r²SCAN+rVV10. Rock salt's cations are always quasi-random. The nearest checks against measurements follow, for r²SCAN+rVV10. The dopant's share past which rock salt is lower than wurtzite, against where it first appears in films: 33% off on 4 values (mark 25%). This missed our marks. It's 49% against 35 to 40% in AlScN, 37% against 58% in ZnMgO, and 19% against 30% in AlCrN."], "members": [{"member": "Mg", "r²SCAN+rVV10": 53.3, "r²SCAN": 99.3, "PBEsol": -16.1, "LDA": -44.0, "HSE06": 66.8}, {"member": "Ca", "r²SCAN+rVV10": 109.4, "r²SCAN": 153.9, "PBEsol": 38.6, "LDA": 12.2, "HSE06": 127.3}, {"member": "Zn", "r²SCAN+rVV10": 107.0, "r²SCAN": 154.3, "PBEsol": 37.9, "LDA": 13.5, "HSE06": 122.8}], "agreement": {"margin": 2.0, "all methods": {"on_each_member's_sign": {"agree": 2, "disagree": 1}, "on_each_pair's_order": {"agree": 2, "disagree": 0, "too_close_to_tell": 1}}, "r²SCAN against r²SCAN+rVV10": {"on_each_member's_sign": {"agree": 3, "disagree": 0}, "on_each_pair's_order": {"agree": 2, "disagree": 0, "too_close_to_tell": 1}, "mean_difference": 45.9, "mean_absolute_difference_as_percent_of_the_mean_size": 51.1, "mean_absolute_difference_in_changes_between_members_as_percent_of_their_mean_size": 5.0}, "PBEsol against r²SCAN+rVV10": {"on_each_member's_sign": {"agree": 2, "disagree": 1}, "on_each_pair's_order": {"agree": 2, "disagree": 0, "too_close_to_tell": 1}, "mean_difference": -69.8, "mean_absolute_difference_as_percent_of_the_mean_size": 77.6, "mean_absolute_difference_in_changes_between_members_as_percent_of_their_mean_size": 3.0}, "LDA against r²SCAN+rVV10": {"on_each_member's_sign": {"agree": 2, "disagree": 1}, "on_each_pair's_order": {"agree": 2, "disagree": 0, "too_close_to_tell": 1}, "mean_difference": -96.0, "mean_absolute_difference_as_percent_of_the_mean_size": 106.8, "mean_absolute_difference_in_changes_between_members_as_percent_of_their_mean_size": 6.8}, "HSE06 against r²SCAN+rVV10": {"on_each_member's_sign": {"agree": 3, "disagree": 0}, "on_each_pair's_order": {"agree": 3, "disagree": 0}, "mean_difference": 15.7, "mean_absolute_difference_as_percent_of_the_mean_size": 17.5, "mean_absolute_difference_in_changes_between_members_as_percent_of_their_mean_size": 7.8}}}, {"quantity": "the wurtzite phase's gap, in eV", "methods_and_checks": ["DFT, from structures that the learned potential PET-MAD proposed. Each semilocal functional has its own relaxations, and any other method is a single point on those of r²SCAN+rVV10. The gap counts a defect's level. The nearest checks against measurements follow. The HSE06 gap, against AlScN, AlBN, AlYN and ZnMgO films: 12% off on 13 values (mark 10%); the changes are 39% off; 7 of 8 go the right way. This missed our marks."], "members": [{"member": "Mg", "r²SCAN+rVV10": 2.22, "r²SCAN": 2.23, "PBEsol": 1.95, "LDA": 1.94, "HSE06": 3.1}, {"member": "Ca", "r²SCAN+rVV10": 1.93, "r²SCAN": 1.93, "PBEsol": 1.67, "LDA": 1.65, "HSE06": 2.8}, {"member": "Zn", "r²SCAN+rVV10": 1.96, "r²SCAN": 1.97, "PBEsol": 1.72, "LDA": 1.69, "HSE06": 2.85}], "agreement": {"margin": 0.03, "all methods": {"on_each_member's_sign": {"agree": 3, "disagree": 0}, "on_each_pair's_order": {"agree": 2, "disagree": 0, "too_close_to_tell": 1}}, "r²SCAN against r²SCAN+rVV10": {"on_each_member's_sign": {"agree": 3, "disagree": 0}, "on_each_pair's_order": {"agree": 2, "disagree": 0, "too_close_to_tell": 1}, "mean_difference": 0.00667, "mean_absolute_difference_as_percent_of_the_mean_size": 0.3, "mean_absolute_difference_in_changes_between_members_as_percent_of_their_mean_size": 3.4}, "PBEsol against r²SCAN+rVV10": {"on_each_member's_sign": {"agree": 3, "disagree": 0}, "on_each_pair's_order": {"agree": 2, "disagree": 0, "too_close_to_tell": 1}, "mean_difference": -0.257, "mean_absolute_difference_as_percent_of_the_mean_size": 12.6, "mean_absolute_difference_in_changes_between_members_as_percent_of_their_mean_size": 10.3}, "LDA against r²SCAN+rVV10": {"on_each_member's_sign": {"agree": 3, "disagree": 0}, "on_each_pair's_order": {"agree": 2, "disagree": 0, "too_close_to_tell": 1}, "mean_difference": -0.277, "mean_absolute_difference_as_percent_of_the_mean_size": 13.6, "mean_absolute_difference_in_changes_between_members_as_percent_of_their_mean_size": 3.4}, "HSE06 against r²SCAN+rVV10": {"on_each_member's_sign": {"agree": 3, "disagree": 0}, "on_each_pair's_order": {"agree": 2, "disagree": 0, "too_close_to_tell": 1}, "mean_difference": 0.88, "mean_absolute_difference_as_percent_of_the_mean_size": 43.2, "mean_absolute_difference_in_changes_between_members_as_percent_of_their_mean_size": 6.9}}}, {"quantity": "the barrier to uniform reversal by the layered hexagonal structure, in meV per formula unit", "methods_and_checks": ["DFT, from structures that the learned potential PET-MAD proposed. Each semilocal functional has its own relaxations, and any other method is a single point on those of r²SCAN+rVV10. A barrier is its top over the starting state, so it leaves out the larger climb from any lower structure on the way. Barriers have no measured values. The nearest checks against measurements follow, for r²SCAN+rVV10. The steepest slope of a uniform reversal's energy against its polarisation, in stress-free cells, against alloy films' coercive fields: 4.0 times as large on 9 values (mark 50%). This missed our marks. In clamped AlScN it's 6 times. Films switch by nuclei and moving walls. That slope's relative changes, against those of coercive fields: the changes are 39% off; 12 of 14 go the right way. This met our marks."], "members": [{"member": "Mg", "r²SCAN+rVV10": 55.7, "r²SCAN": 64.4, "PBEsol": 32.9, "LDA": 25.7, "HSE06": 56.0}, {"member": "Ca", "r²SCAN+rVV10": 86.5, "r²SCAN": 96.2, "PBEsol": 55.8, "LDA": 47.6, "HSE06": 87.3}, {"member": "Zn", "r²SCAN+rVV10": 77.9, "r²SCAN": 87.8, "PBEsol": 49.9, "LDA": 42.6, "HSE06": 78.0}], "agreement": {"margin": 2.0, "all methods": {"on_each_member's_sign": {"agree": 3, "disagree": 0}, "on_each_pair's_order": {"agree": 3, "disagree": 0}}, "r²SCAN against r²SCAN+rVV10": {"on_each_member's_sign": {"agree": 3, "disagree": 0}, "on_each_pair's_order": {"agree": 3, "disagree": 0}, "mean_difference": 9.43, "mean_absolute_difference_as_percent_of_the_mean_size": 12.9, "mean_absolute_difference_in_changes_between_members_as_percent_of_their_mean_size": 3.9}, "PBEsol against r²SCAN+rVV10": {"on_each_member's_sign": {"agree": 3, "disagree": 0}, "on_each_pair's_order": {"agree": 3, "disagree": 0}, "mean_difference": -27.2, "mean_absolute_difference_as_percent_of_the_mean_size": 37.0, "mean_absolute_difference_in_changes_between_members_as_percent_of_their_mean_size": 25.6}, "LDA against r²SCAN+rVV10": {"on_each_member's_sign": {"agree": 3, "disagree": 0}, "on_each_pair's_order": {"agree": 3, "disagree": 0}, "mean_difference": -34.7, "mean_absolute_difference_as_percent_of_the_mean_size": 47.3, "mean_absolute_difference_in_changes_between_members_as_percent_of_their_mean_size": 28.9}, "HSE06 against r²SCAN+rVV10": {"on_each_member's_sign": {"agree": 3, "disagree": 0}, "on_each_pair's_order": {"agree": 3, "disagree": 0}, "mean_difference": 0.4, "mean_absolute_difference_as_percent_of_the_mean_size": 0.5, "mean_absolute_difference_in_changes_between_members_as_percent_of_their_mean_size": 2.3}}}, {"quantity": "the barrier on the lowest free path found, in meV per formula unit", "methods_and_checks": ["DFT, from structures that the learned potential PET-MAD proposed. Each semilocal functional has its own relaxations, and any other method is a single point on those of r²SCAN+rVV10. A barrier is its top over the starting state, so it leaves out the larger climb from any lower structure on the way. On a free path the rows of atoms needn't reverse in step, so its barrier depends on the cell's size. The main method is r²SCAN+rVV10. The other methods have only the saddle that is highest in the main one. Barriers have no measured values. The nearest checks against measurements follow, for r²SCAN+rVV10. The steepest slope of a uniform reversal's energy against its polarisation, in stress-free cells, against alloy films' coercive fields: 4.0 times as large on 9 values (mark 50%). This missed our marks. In clamped AlScN it's 6 times. Films switch by nuclei and moving walls. That slope's relative changes, against those of coercive fields: the changes are 39% off; 12 of 14 go the right way. This met our marks."], "members": [{"member": "Mg", "note": "Its own record lists a doubt. In LDA no saddle was found near the free path's top, so it has no value there.", "r²SCAN+rVV10": 45.9, "r²SCAN": 54.3, "PBEsol": 25.4, "HSE06": 46.3}, {"member": "Ca", "note": "Its own record lists a doubt. In LDA no saddle was found near the free path's top, so it has no value there.", "r²SCAN+rVV10": 60.3, "r²SCAN": 59.2, "PBEsol": 53.5, "HSE06": 58.5}, {"member": "Zn", "note": "Its own record lists a doubt. In LDA no saddle was found near the free path's top, so it has no value there.", "r²SCAN+rVV10": 66.0, "r²SCAN": 64.2, "HSE06": 63.0}]}, {"quantity": "the polarisation that reverses by the layered hexagonal structure, in μC/cm²", "methods_and_checks": ["DFT, from structures that the learned potential PET-MAD proposed. Each semilocal functional has its own relaxations, and any other method is a single point on those of r²SCAN+rVV10. The nearest checks against measurements follow, for r²SCAN+rVV10. The polarisation, against the remanent one of AlScN, AlBN, AlYN, AlGdN, GaScN and ZnMgO films: 7% off on 15 values (mark 10%); the changes are 37% off; 6 of 6 go the right way. This met our marks."], "members": [{"member": "Mg", "r²SCAN+rVV10": 108.4, "r²SCAN": 109.5, "PBEsol": 105.5, "LDA": 104.7}, {"member": "Ca", "r²SCAN+rVV10": 106.5, "r²SCAN": 107.3, "PBEsol": 104.1, "LDA": 103.7}, {"member": "Zn", "r²SCAN+rVV10": 111.9, "r²SCAN": 112.6, "PBEsol": 110.0, "LDA": 110.2}], "agreement": {"margin": 0.3, "all methods": {"on_each_member's_sign": {"agree": 3, "disagree": 0}, "on_each_pair's_order": {"agree": 3, "disagree": 0}}, "r²SCAN against r²SCAN+rVV10": {"on_each_member's_sign": {"agree": 3, "disagree": 0}, "on_each_pair's_order": {"agree": 3, "disagree": 0}, "mean_difference": 0.867, "mean_absolute_difference_as_percent_of_the_mean_size": 0.8, "mean_absolute_difference_in_changes_between_members_as_percent_of_their_mean_size": 7.4}, "PBEsol against r²SCAN+rVV10": {"on_each_member's_sign": {"agree": 3, "disagree": 0}, "on_each_pair's_order": {"agree": 3, "disagree": 0}, "mean_difference": -2.4, "mean_absolute_difference_as_percent_of_the_mean_size": 2.2, "mean_absolute_difference_in_changes_between_members_as_percent_of_their_mean_size": 18.5}, "LDA against r²SCAN+rVV10": {"on_each_member's_sign": {"agree": 3, "disagree": 0}, "on_each_pair's_order": {"agree": 3, "disagree": 0}, "mean_difference": -2.73, "mean_absolute_difference_as_percent_of_the_mean_size": 2.5, "mean_absolute_difference_in_changes_between_members_as_percent_of_their_mean_size": 37.0}}}]}